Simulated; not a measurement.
{"property": "binding of a point defect to a dislocation", "host": "InP", "host_structure": "zinc-blende", "dislocation": "perfect screw dislocation", "burgers_vector": "1/2⟨110⟩, 4.18 Å long", "line": "⟨110⟩", "form": "glide set, reconstructed with a double period, which in r²SCAN lies 0.01 eV/Å above the lowest form found", "defect": "interstitial H", "series": ["Interstitials at the perfect screw dislocation (glide set) in InP, by defect", "Interstitial H at the dislocations of InP, by dislocation"], "definition": "The defect's energy in the perfect crystal less that at its best place found at the core, each over the same cell without it, so that a positive value means attraction. The defect is defined by the atoms added and removed, and may take any shape. The main value has the Fermi level at the middle of each method's own gap, and on each side the charge that HSE06 makes stable there, among those found. The cores' own bands keep their filling.", "cell": "A periodic cell of 576 atoms, 16.7 Å long along the line, has two straight dislocations of opposite sign. Each lies 20 Å from the nearest other, and the cell was strained to cancel its mean stress, except along the line. They were begun undissociated, and the cell is too small for widely split partials. One dislocation takes the defect.", "method": "Plane-wave PAW DFT in our DFT code, at 0 K, with no vibrations or spin–orbit coupling. Every run has a cutoff of 330 eV (the middle of its fade, and below the program's default for many elements) and Gaussian smearing of 0.01 eV. r²SCAN relaxed the structures, at its own lattice. The values in HSE06 and a dielectric-dependent r²SCAN hybrid (10.3% exact exchange, which is 1/ε∞ in r²SCAN) are single points on those. Each supercell's energy follows our DFT code's search for lower electronic states, magnetic ones included. The reference is a perfect supercell of 576 atoms with the same length along the line. Forces are under 0.02 eV/Å, at the k-point (¼, ¼, ¼). Charged cells have Kumagai and Oba's correction, with r²SCAN's static permittivity (a mean of 12.7), and the two cells are aligned by the potential at the atoms farthest from the cores. A charge counts only where our own test finds its carriers bound to the defect, and not spread through the cell or along a core. A carrier that only a hybrid's own relaxation would trap is missed.", "search": "At the core the learned potential PET-MAD made 96 relaxations, from unlike hollows and other places and from random leaps. At each charge of the main search another learned potential relaxed 76 starts. DFT relaxed 22 structures: the lowest of those, and at other charges its own lowest and some with a bond opened. The perfect crystal was searched likewise, with 10 in DFT.", "known_errors": "This kind of calculation missed its small check against measurements. In Si, r²SCAN binds neutral O 44% and neutral B 90% more strongly than measured, and neutral Au 53% more weakly, though measurements average over sites. A weaker check of sites, mostly against images of nitride alloys, passed with 9 of 10: in eight cases in GaN, AlN and diamond (four from one experiment) r²SCAN puts the solute on the observed side of the core, as its size alone would, and in GaN it picks the dislocation that gathers more Al, but not the one that gathers more Mg. Binding energies in other hosts, and the charge levels, are unchecked. In 15 repeats, a cell with 1.8 times the atoms changed r²SCAN's binding by 0.025 eV (3%) on average, and by up to 0.08 eV (20%) for a charged dopant in GaAs. In 5, a longer line changed it by 0.016 eV (1%) on average. In 29 random cases, two searches from different seeds, one twice as wide and neither with exchanges of atoms, gave main values within 0.05 eV in 25. For a vacancy and an interstitial in SiC they differed by 0.6 and 0.7 eV (19 and 66%). In 6 cases the energy at some charge differed by over 0.1 eV, so the other charges and the levels are less sure. On 67 bindings in 14 semiconductors, r²SCAN in VASP differed by 0.024 eV (2%) on average, and at most by 0.18 eV (43%), for Cu in InP. That leaves out five in which VASP ended in another spin state, and those in which it gave no value. In 58 tests of r²SCAN, PBEsol and RPBE on small cells, these settings gave forces within 0.5% of those at 600 eV with the default cores.", "charge": {"at_the_core": 1, "in_the_perfect_crystal": 1}, "binding_energy_eV": {"r²SCAN": 1.03, "HSE06": 1.03, "dielectric-dependent r²SCAN hybrid": 1.06}, "agreement": "All find attraction. They span 0.03 eV, or 3% of their mean size.", "by_charge": {"+3": {"r²SCAN at the core": "1 P at 1.42 Å, 0.0 μB, but not stable while the clean core is neutral, so the core itself may hold these carriers", "r²SCAN in the perfect crystal": "leaves holes in a band"}, "+2": {"r²SCAN at the core": "1 P at 1.42 Å, 1.0 μB, but not stable while the clean core is neutral, so the core itself may hold these carriers", "r²SCAN in the perfect crystal": "not calculated"}, "+1": {"r²SCAN at the core": "2 In at 1.98–1.99 Å, 0.0 μB", "r²SCAN in the perfect crystal": "1 P at 1.42 Å, 0.0 μB", "binding_eV": {"r²SCAN": 1.03, "HSE06": 1.03}}, "0": {"r²SCAN at the core": "1 P at 1.43 Å, 1.0 μB", "r²SCAN in the perfect crystal": "1 P at 1.46 Å, 1.0 μB, and metastable, as freeing carriers to a band gains 0.29 eV"}, "−1": {"r²SCAN at the core": "1 P at 1.43 Å, 0.0 μB", "r²SCAN in the perfect crystal": "4 In at 2.06–2.51 Å, 0.0 μB", "binding_eV": {"r²SCAN": 1.51, "HSE06": 1.62}}, "−3": {"r²SCAN at the core": "changes the other dislocation's bonds, probably by passing carriers to it", "r²SCAN in the perfect crystal": "not calculated"}}, "charge_levels": {"about": "Transitions between the charges that count, in eV above the perfect crystal's valence edge, so with no shallow, hydrogen-like ones. HSE06 has only the charges that r²SCAN makes stable in or near its gap, at the core or in the crystal. The core's are given only within the window in which the clean core stays neutral, as judged by the clean array's bands and by opening a bond to trap two carriers.", "r²SCAN": {"crystal's_gap": 1.03, "in_the_perfect_crystal": "none found", "window": [0.25, 0.93], "at_the_core": {"+1/−1": 0.8}, "binding_eV_with_the_Fermi_level_at_the_window's_ends": [1.03, 1.3]}, "HSE06": {"crystal's_gap": 1.36, "in_the_perfect_crystal": {"+1/−1": 1.33}, "window": [0.55, 1.25], "at_the_core": {"+1/−1": 1.04}, "binding_eV_with_the_Fermi_level_at_the_window's_ends": [1.03, 1.46]}}, "by_place": {"about": "r²SCAN's binding at each unlike place that it relaxed, with the charge +1 there and in the perfect crystal.", "columns": ["x from the core's middle (Å)", "y", "the clean site's volume (% over the crystal's)", "nearest atoms", "binding (eV)"], "rows": [[-0.9, 0.6, 2.2, "2 In at 1.98–1.99 Å", 1.03], [0.4, 0.2, 1.4, "1 P at 1.42 Å", 0.96], [-1.4, 2.2, 2.0, "1 P at 1.42 Å", 0.6], [2.2, 3.0, 2.3, "1 P at 1.42 Å", 0.55], [-4.4, -0.4, 2.0, "1 P at 1.43 Å", 0.5], [0.5, 0.0, 1.4, "1 P at 1.45 Å", 0.34]]}, "structures_in_r²SCAN": {"about": "Of the main states. Atoms are given in Å from the guest, with z along the line, and at the core y normal to {111}. The crystal's nearest neighbours are 2.56 Å apart. An interstitial's clean site is the six nearest atoms of the clean cell. A Löwdin charge depends on its basis, and suits only a comparison of the two places.", "clean_core": {"period_ang": 8.35, "in_8.35_ang_of_line": {"rings_of_3_4_5_or_7_atoms": {"5": 4, "7": 8}, "atoms_without_their_four_usual_neighbours": {"In bonded to 1 In and 3 P": 2, "P bonded to 3 In and 1 P": 2}}, "shortest_and_longest_bonds_ang": {"In–P": [2.52, 2.69], "P–P": [2.26, 2.26], "In–In": [2.95, 2.95]}, "least_and_greatest_bond_angle_deg": [90, 128]}, "at_the_core": {"ang_from_the_core's_middle": 1.1, "clean_site's_Voronoi_volume_percent_over_the_crystal's": 2.2, "electron's_potential_energy_at_the_clean_site_over_the_far_atoms'_eV": -0.06, "nearest_atoms": "2 In at 1.98–1.99 Å", "host_atoms_that_moved_over_0.3_bonds": 0, "Lowdin_charge_e": -0.16, "moment_added_to_the_cell_muB": 0.0, "charge_correction_eV": 0.06, "atoms": ["H 0.00 0.00 0.00", "In -0.54 0.32 -1.88", "In -0.50 0.39 1.89", "P -0.32 2.87 1.74", "P -2.80 -0.73 -1.74", "P 1.31 -0.93 -3.10", "P 1.31 -0.94 3.10", "P -0.33 2.78 -2.42", "P -2.72 -0.69 2.41", "In 3.51 0.06 -1.88", "In -3.99 0.19 0.31", "In -1.59 3.67 -0.32", "In 1.15 -3.36 1.88", "In 2.13 3.48 1.16", "In -2.52 -3.25 -1.14", "P 3.33 2.54 -1.04", "P -1.22 -4.06 1.07", "In 3.60 0.11 2.57", "In 1.15 -3.45 -2.57"]}, "in_the_perfect_crystal": {"nearest_atoms": "1 P at 1.42 Å", "host_atoms_that_moved_over_0.3_bonds": 0, "Lowdin_charge_e": -0.02, "moment_added_to_the_cell_muB": 0.0, "charge_correction_eV": 0.06, "atoms": ["H 0.00 0.00 0.00", "P 0.66 -0.46 -1.17", "In -1.03 0.73 1.73", "In 0.49 -3.02 -0.90", "In 3.02 0.55 -0.90", "In -0.77 0.55 -3.07", "P 0.50 -0.35 3.38", "P -3.23 -0.35 1.24", "P -0.74 3.16 1.24", "P 1.69 -3.75 1.23", "P 4.10 -0.34 1.23", "P -1.95 -3.75 -0.87", "P 2.89 3.09 -0.87", "P -3.16 -0.34 -2.95", "P -0.73 3.09 -2.95", "In 0.46 -2.93 3.31", "In 2.91 0.55 3.31", "In -3.14 -2.93 1.24", "In 1.71 3.94 1.24", "In -4.37 0.55 -0.88", "In -1.97 3.94 -0.89"]}}, "run_times": ["r²SCAN relaxation of the host alone in the dipole's cell, with a search for lower electronic states, in our DFT code (576 atoms): 54 s on one H200.", "a search of a defect's sites and shapes, with the learned potential PET-MAD, 2 runs (576 atoms): 262 to 280 s each on 16 vCPUs (Intel Xeon).", "r²SCAN relaxation of the defect in the dipole's cell, with a search for lower electronic states, in our DFT code, 21 runs (577 atoms): 50 to 177 s each on one H100.", "relaxations with a learned potential, and not DFT, 11 runs (577 atoms): 15 to 24 s each on one shared H100.", "r²SCAN relaxation of the defect in the dipole's cell, with a search for lower electronic states, in our DFT code (577 atoms): 1,270 s on 60 vCPUs (AMD EPYC).", "r²SCAN relaxation of the host after the guest has left, in the dipole's cell, with a search for lower electronic states, in our DFT code, 3 runs (576 atoms): 59 to 69 s each on one H100.", "HSE06 single point of the defect in the dipole's cell, with a search for lower electronic states, in our DFT code, 3 runs (577 atoms): 121 to 131 s each on one H100.", "HSE06 single point of the host alone in the dipole's cell, with a search for lower electronic states, in our DFT code (576 atoms): 109 s on one H200.", "r²SCAN relaxation of carriers that the clean core traps, in the dipole's cell, with a search for lower electronic states, in our DFT code, 3 runs (576 atoms): 59 to 450 s each on one H200.", "r²SCAN relaxation of carriers that the clean core traps, in the dipole's cell, with a search for lower electronic states, in our DFT code (576 atoms): 65 s on one H100.", "HSE06 single point of carriers that the clean core traps, in the dipole's cell, with a search for lower electronic states, in our DFT code, 2 runs (576 atoms): 107 to 114 s each on one H200.", "dielectric-dependent r²SCAN hybrid single point of the defect in the dipole's cell, with a search for lower electronic states, in our DFT code (577 atoms): 166 s on one H100.", "dielectric-dependent r²SCAN hybrid single point of the host alone in the dipole's cell, with a search for lower electronic states, in our DFT code (576 atoms): 151 s on one H100.", "r²SCAN relaxation of the host alone in the perfect supercell, with a search for lower electronic states, in our DFT code (576 atoms): 46 s on one H100.", "r²SCAN relaxation of the defect in the perfect supercell, with a search for lower electronic states, in our DFT code, 3 runs (577 atoms): 55 to 107 s each on one H100.", "r²SCAN relaxation of the defect in the perfect supercell, with a search for lower electronic states, in our DFT code, 7 runs (577 atoms): 47 to 92 s each on one H200.", "HSE06 single point of the defect in the perfect supercell, with a search for lower electronic states, in our DFT code (577 atoms): 110 s on one H200.", "HSE06 single point of the host alone in the perfect supercell, with a search for lower electronic states, in our DFT code (576 atoms): 111 s on one H200.", "HSE06 single point of the defect in the perfect supercell, with a search for lower electronic states, in our DFT code (577 atoms): 122 s on one H100.", "dielectric-dependent r²SCAN hybrid single point of the defect in the perfect supercell, with a search for lower electronic states, in our DFT code (577 atoms): 163 s on one H100.", "dielectric-dependent r²SCAN hybrid single point of the host alone in the perfect supercell, with a search for lower electronic states, in our DFT code (576 atoms): 148 s on one H200."]}